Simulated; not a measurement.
{"formula": "CeTcPH", "space_group": "P4/nmm", "property": "plasma frequency and Fermi velocity", "method": {"name": "r²SCAN", "program": "The DFT code and BoltzTraP2 26.3.1", "known_error": "In our tests on 28 metals, its plasma frequencies missed the measured ones by 13% in the median and were mostly too high, most of all in the magnets Fe and FeSn, at 1.7 and 2.6 times the measured."}, "notes": ["BoltzTraP2 interpolated the bands from 390 irreducible k-points. The sums over the Fermi surface are at 300 K, without spin–orbit coupling. The plasma frequency is Drude's, unscreened. All electrons are taken to have one mean free path λ, which isn't calculated. Correlations that make electrons heavier are left out.", "These are the figures of the magnetic order that is given, and can change much with that order.", "Where Ce's 4f states lie at the Fermi level, their correlation can make the real velocity and plasma frequency far lower.", "The remaining notes are on the crystal's structure and ground state.", "r²SCAN leaves the 4f electron of trivalent Ce at the Fermi level, which can make an insulator a metal. A partly filled 4f shell has several states in r²SCAN, and a calculation can end in one that is up to 0.1 eV per atom above the lowest.", "r²SCAN can give a metal moments that are too large, or that the real one lacks, and can choose the wrong order."], "caution": "The crystal's structure or ground state is in some doubt; see the notes after the results.", "structure": {"origin_choice": 2, "cell": {"a": 4.105, "c": 7.483}, "sites": [["Ce", "2c", 0.25, 0.25, 0.327], ["Tc", "2a", 0.75, 0.25, 0], ["P", "2c", 0.25, 0.25, 0.8432], ["H", "2b", 0.75, 0.25, 0.5]], "relaxed_in": "r²SCAN", "starting_structure": "a calculated one from the Alexandria database"}, "values": {"plasma_frequency_eV": 2.42, "rms_fermi_velocity_1e5_m_per_s": 2.21, "resistivity_times_mean_free_path_1e-16_ohm_m2": 21.6, "lowest_plasma_frequency_eV": 1.52, "highest_plasma_frequency_eV": 2.76, "resistivity_times_mean_free_path_along_best_axis_1e-16_ohm_m2": 17.7, "resistivity_times_mean_free_path_along_worst_axis_1e-16_ohm_m2": 38.7, "spin_polarisation_of_current_percent": -32}, "ground_state": {"method": "r²SCAN", "program": "dft", "energy_above_hull_meV_per_atom": 19, "magnetic_order": "ferromagnetic", "kind_of_order_is_decided_in_this_method": false}, "notes_on_the_results": {"notes": ["The plasma frequency is 2.76 eV in the ab plane and 1.52 along c, with a root mean square of 2.42.", "The resistivity times λ is 17.7 × 10⁻¹⁶ Ω m² in the ab plane and 38.7 along c, with a harmonic mean of 21.6.", "The mean plasma frequency is 1.41 eV for the majority spin and 1.96 eV for the minority spin, which add in squares. In these sums the two spins have 0.50 and 0.23 states per eV and atom, with root-mean-square velocities of 1.56 and 3.20 × 10⁵ m/s. With one relaxation time, the current's spin polarisation is 32%, in favour of the minority spin.", "The remaining notes are on the crystal's structure and ground state.", "The magnetic order is undecided, since the lowest states are too close to rank with confidence."]}, "run_times": {"this_property": ["r²SCAN single point with band energies, 5 runs (8 atoms, 784 k-points, spin-polarised): from 16 s (bands at 72 k-points) to 43 s (bands at 160 k-points) on 16 vCPUs (Intel Xeon), summing to 2.2 min.", "BoltzTraP2, band interpolation and Boltzmann transport, 3 runs (8 atoms, 17 bands): from 7 s (72 irreducible k-points) to 10 s (390 irreducible k-points) on 4 vCPUs (AMD EPYC), summing to 25 s.", "Together these used 37 vCPU-minutes."]}}